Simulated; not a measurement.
{"formula": "FeV(PO4)2F2", "space_group": "P-1", "property": "lattice thermal conductivity", "of": {"temperature_K": 300}, "method": {"name": "the phonons' Boltzmann equation with three-phonon, four-phonon and isotope scattering but none by spins, and wave-like tunnelling between branches, on forces from r²SCAN+U", "program": "The DFT code, phono3py 4.13 and FourPhonon 1.3, with our own scripts for the force constants", "known_error": "In our test of r²SCAN near 300 K on 44 crystals that are bonded in three dimensions, it lay typically 13% above single crystals' measured values and 50% above polycrystals', and one in ten was off by a factor of 2. None of those was a metal or a magnet, or held hydrogen."}, "notes": ["The crystal is taken as perfectly ordered, and any mixing of its elements on one kind of site, as in a solid solution, would usually lower the conductivity, and greatly if their masses differ widely.", "The conductivity is a mean over directions, for the perfect lattice as it is at 0 K, whether or not that survives to this temperature.", "The force constants were fitted to the forces in 70 randomly displaced supercells, with Born charges found by perturbation theory with PBEsol+U, on the crystal as relaxed in that, with a U of 3.5 eV on Fe and 2.4 eV on V.", "The forces are those of the antiferromagnetic state that was calculated, at 0 K. Heat that the spins carry is left out, and so is their scattering of phonons. That scattering would lower the lattice's part, above all where the spins are disordered. In our test at 300 K, MnF₂, MnO and MnTe, and NiO and Fe₂O₃ with a U, came out at 0.7 to 1.4 times their measured conductivities, but Cr₂O₃ at 3.4 times.", "The strongest bonds set the cubic forces' share, which says little of a loosely held atom.", "The carriers' medians are weighted by the heat that each mode carries, and that of the free path needn't be the product of the other two. These medians follow whichever modes still carry the heat, so more scattering can raise them.", "The carriers' speed along a direction is only its part that way, and the figures that name no direction are of the mean.", "Branches are counted from the lowest at each wavevector.", "The phonons' mesh has 567 wavevectors, and a listed mode's share of the heat is that of all its equivalent wavevectors together. The modes nearest Γ also stand for the longer waves that the mesh misses, so their shares, and those of the lowest frequencies, depend on the mesh.", "Tunnelling between branches is in the conductivity, and is left out of the shares of the heat and of the medians.", "An element's sites are numbered in the order in which the structure lists them.", "The heat capacity and the diffusivity too are the vibrations' alone.", "Wavevectors q are in the reciprocal axes of the conventional cell.", "The remaining notes are on the crystal's structure and ground state.", "In our tests on oxides, the gap in r²SCAN with a U missed measured ones by 0.5 eV on average, and was about as often too wide as too narrow.", "r²SCAN+U can choose the wrong magnetic order, or give one to a crystal that really has none."], "structure": {"cell": {"a": 4.977, "b": 5.143, "c": 7.241, "alpha": 69.37, "beta": 70.36, "gamma": 87.84}, "sites": [["Fe", "1a", 0, 0, 0], ["V", "1h", 0.5, 0.5, 0.5], ["P", "2i", 0.1336, 0.3692, 0.2484], ["O", "2i", 0.1387, 0.1248, 0.1794], ["O", "2i", 0.1633, 0.6486, 0.5766], ["O", "2i", 0.1843, 0.6525, 0.0759], ["O", "2i", 0.3612, 0.3373, 0.3566], ["F", "2i", 0.3587, 0.1873, 0.7445]], "relaxed_in": "r²SCAN+U (U = 2.5 eV on Fe and 1 eV on V)", "starting_structure": "a calculated one from the Alexandria database"}, "values": {"conductivity_W_per_m_K": 5.9, "conductivity_by_axis_W_per_m_K": {"a": 6.7, "b": 5.5, "c": 7.0}, "principal_conductivities_W_per_m_K": [3.5, 5.4, 8.7], "isotopically_pure_conductivity_W_per_m_K": 5.9, "conductivity_in_100_nm_grains_W_per_m_K": 4.4, "conductivity_by_axis_within_one_100_nm_grain_W_per_m_K": {"a": 5.2, "b": 4.0, "c": 5.2}, "frequency_below_which_heat_is_carried_in_100_nm_grains_cm-1": {"50%": 92, "90%": 338}, "percent_of_heat_by_the_lowest_three_branches_in_100_nm_grains": 64, "lattice_thermal_diffusivity_mm2_per_s": 2.4, "isochoric_heat_capacity_MJ_per_m3_K": 2.41, "heat_carriers": {"median_free_path_nm": 21, "median_speed_km_per_s": 3.4, "median_lifetime_ps": 5.5, "percent_of_heat_capacity_that_carries_half_the_heat": 1.2}, "heat_carriers_along_the_best_direction": {"median_speed_km_per_s": 2.9, "median_lifetime_ps": 7.1, "percent_of_heat_capacity_that_carries_half_the_heat": 0.63}, "heat_carriers_along_the_worst_direction": {"median_speed_km_per_s": 1.6, "median_lifetime_ps": 3.8, "percent_of_heat_capacity_that_carries_half_the_heat": 1.8}, "frequency_below_which_heat_is_carried_cm-1": {"50%": 76, "90%": 283}, "percent_of_heat_by_frequency_cm-1": {"0 to 50": 26, "50 to 100": 40, "100 to 150": 12, "150 to 200": 6, "200 to 250": 3, "250 to 300": 3, "300 to 350": 2, "350 to 400": 2, "400 to 450": 1, "over 450": 4}, "percent_of_heat_by_branch": {"1": 23, "2": 26, "3": 24, "4": 3, "5": 3, "6": 2, "7 to 42": 19}, "modes_that_carry_the_most_heat": [{"branch": 3, "at": "q = (0, 1/9, 0)", "equivalent_wavevectors": 2, "frequency_cm-1": 46, "speed_km_per_s": 6.6, "lifetime_ps": 25, "percent_of_heat": 3.2}, {"branch": 3, "at": "q = (0, 1/9, 1/7)", "equivalent_wavevectors": 2, "frequency_cm-1": 67, "speed_km_per_s": 8.4, "lifetime_ps": 11, "percent_of_heat": 2.2}, {"branch": 3, "at": "q = (1/9, 0, 1/7)", "equivalent_wavevectors": 2, "frequency_cm-1": 70, "speed_km_per_s": 8.0, "lifetime_ps": 10, "percent_of_heat": 2.0}, {"branch": 3, "at": "q = (1/9, 0, 0)", "equivalent_wavevectors": 2, "frequency_cm-1": 54, "speed_km_per_s": 6.8, "lifetime_ps": 14, "percent_of_heat": 2.0}, {"branch": 2, "at": "q = (0, 0, 1/7)", "equivalent_wavevectors": 2, "frequency_cm-1": 39, "speed_km_per_s": 5.9, "lifetime_ps": 17, "percent_of_heat": 1.6}, {"branch": 2, "at": "q = (0, 1/9, 1/7)", "equivalent_wavevectors": 2, "frequency_cm-1": 32, "speed_km_per_s": 3.4, "lifetime_ps": 42, "percent_of_heat": 1.5}, {"branch": 1, "at": "q = (1/9, 0, 0)", "equivalent_wavevectors": 2, "frequency_cm-1": 25, "speed_km_per_s": 3.5, "lifetime_ps": 39, "percent_of_heat": 1.4}, {"branch": 1, "at": "q = (0, 1/9, 1/7)", "equivalent_wavevectors": 2, "frequency_cm-1": 28, "speed_km_per_s": 4.2, "lifetime_ps": 25, "percent_of_heat": 1.3}], "heat_capacity_weighted_anharmonic_linewidth_percent_of_frequency": 2.0, "cubic_forces_at_classical_thermal_displacements_percent_of_harmonic": 14, "four_phonon_percent_of_heat_carrying_phonons_scattering": 10, "tunnelling_percent_of_conductivity": 7}, "ground_state": {"method": "r²SCAN+U", "program": "dft", "energy_above_hull_meV_per_atom": 41, "magnetic_order": "antiferromagnetic"}, "notes_on_the_results": {"notes": ["The direction of the lowest principal value lies 39° from b.", "The conductivity would be 12% higher without four-phonon scattering, and unchanged in the relaxation-time approximation.", "Our own correction for the longest sound waves, which phono3py's mesh samples poorly, gives 13% of the conductivity.", "The grains' walls are taken to scatter every phonon. The conductivity in grains includes 0.44 W/(m K) of tunnelling, which was calculated again with the walls' scattering added to the modes' widths. The values by axis within one grain include tunnelling.", "Tunnelling isn't calculated again for the mean values without four-phonon scattering and with one isotope of each element, but is held at 0.44 W/(m K).", "By the fitted force constants, the lowest optical mode at Γ is 107 cm⁻¹, with 64% of its kinetic energy on O (19% on O4 and 17% on O3), 25% on F and 11% on P; and the lowest mode of the waves that double the cell, at q = (0, 1/2, 1/2), is 53 cm⁻¹, with 38% of its kinetic energy on O (14% on O2 and 11% on O4), 25% on V, 20% on Fe and 12% on F. A mode can be low because its atoms are heavy, so these shares needn't show which atom is held most loosely.", "A separate calculation of its harmonic spectrum, by frozen waves, found no imaginary mode at its own wavevectors."]}, "run_times": {"this_property": ["Drawing of randomly displaced supercells: 3 s on 4 vCPUs (AMD EPYC).", "r²SCAN+U single point, 74 runs (spin-polarised): from 23 s (84 atoms, 2×2×2 k-mesh) to 2.8 min (140 atoms, 18 k-points) on 16 vCPUs (AMD EPYC), summing to 65 min.", "PBEsol+U single point, 2 runs (28 atoms, spin-polarised): 12 s (36 k-points) and 25 s (120 k-points) on 16 vCPUs (AMD EPYC).", "PBEsol+U relaxation (28 atoms, 36 k-points, spin-polarised, 7 steps): 21 s on 16 vCPUs (AMD EPYC).", "PBEsol+U single point with band energies, 3 runs (28 atoms, 120 k-points, spin-polarised): from 24 s (bands at 15 k-points) to 39 s (bands at 141 k-points) on 16 vCPUs (AMD EPYC), summing to 93 s.", "PBEsol+U DFPT permittivity and Born charges with their ground state (28 atoms, 90 k-points, further k-points of its own for the field's response, spin-polarised): 2.9 min on 16 vCPUs (AMD EPYC).", "phono3py and FourPhonon, phonon Boltzmann transport with three-phonon scattering and randomly sampled four-phonon processes, after a fit of force constants to given forces (14 atoms, 567 three-phonon q-points): 11 min on 16 vCPUs (AMD EPYC).", "Together these used 22 vCPU-hours."]}}